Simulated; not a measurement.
{"formula": "BaZn2(SeO3)2Cl2", "space_group": "R-3m", "property": "spin–orbit splittings at the band edges", "method": {"name": "r²SCAN with spin–orbit coupling", "program": "dft", "known_error": "In our tests on 11 semiconductors with no atom heavier than tellurium, r²SCAN's split-off energies were typically 5% under the measured ones (in Carrier and Wei, arXiv:cond-mat/0403409), while its gaps are usually too narrow, and its spin splittings have had only one test against measurement (Sakano et al., arXiv:1205.3005)."}, "notes": ["The bands, and so the gap, were made self-consistent with spin–orbit coupling, with no atom moved.", "The crystal has an inversion, which with time reversal keeps every level twofold, so no band's spins are split.", "Coordinates of k are in the reciprocal axes of the conventional cell.", "The remaining notes are on the crystal's structure and ground state.", "The gap in r²SCAN is typically 20 to 30% too narrow, by our tests."], "structure": {"cell": {"a": 5.512, "c": 24.672}, "sites": [["Ba", "3a", 0, 0, 0], ["Zn", "6c", 0, 0, 0.2327], ["Se", "6c", 0, 0, 0.4261], ["Cl", "6c", 0, 0, 0.1416], ["O", "18h", 0.1568, 0.8432, 0.3929]], "relaxed_in": "r²SCAN", "starting_structure": "a calculated one from the Open Quantum Materials Database"}, "values": {"r²SCAN_gap_without_the_coupling_eV": 4.73, "r²SCAN_gap_with_the_coupling_eV": 4.72, "valence_top_at": "Γ", "conduction_bottom_at": "near k = (0.28, 0, 0.94)", "valence_spin_splitting_meV": 0, "valence_spin_splitting_coefficient_α_eV_Å": 0, "conduction_spin_splitting_meV": 0, "conduction_spin_splitting_coefficient_α_eV_Å": 0}, "ground_state": {"method": "r²SCAN", "program": "dft", "energy_above_hull_meV_per_atom": 0, "magnetic_order": "none"}, "notes_on_the_results": {"notes": ["Without the coupling, neither edge is a threefold level that lies clear of the other bands, so no split-off energy is given."]}, "run_times": {"this_property": ["r²SCAN+SOC single point with band energies (13 atoms, 49 k-points, with a search for the band edges over many further k-points): 9 s on 16 vCPUs (AMD EPYC)."]}}